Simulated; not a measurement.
{"formula": "YInTe2", "space_group": "Amm2", "property": "refractive index and optical absorption", "method": {"name": "r²SCAN+rVV10 by independent particles, moved to HSE06's gap, without excitons, local fields, phonons or spin–orbit coupling", "program": "dft", "known_error": "In our tests on 54 crystals with direct gaps over 1.2 eV, it missed the refractive index measured below the gap by 3% on average, while Abbe numbers were about a quarter too high, and absorption near the edge was often only half the measured."}, "notes": ["If p, d or f levels of Te form a band edge, spin–orbit coupling mixes them, which can shrink the spread between polarisations.", "Coordinates of k are in the reciprocal axes of the conventional cell.", "The remaining notes are on the crystal's structure and ground state.", "The ground state's two gaps alone don't show whether spin–orbit coupling has inverted the bands."], "caution": "Some of these results are doubtful; see the notes after them.", "values": {"refractive_index_at_long_wavelengths": 5.01, "electronic_permittivity": 26.3, "refractive_index_at_589_nm": 3.33, "refractive_index_at_589_nm_by_polarisation": {"along a": 1.96, "along b": 3.38, "along c": 4.65}, "birefringence_at_long_wavelengths": 2.682, "birefringence_at_589_nm": 2.686, "abbe_number": null, "onset_of_direct_absorption_at_1_per_μm_eV": 0.42, "onset_above_band_gap_eV": 0.11, "onset_of_direct_absorption_at_10_per_μm_eV": 0.98, "direct_absorption_at_589_nm_per_μm": 56, "efficiency_of_an_ideal_solar_cell_0.5_μm_thick_by_direct_absorption_percent": 5.4}, "structure": {"cell": {"a": 4.494, "b": 4.295, "c": 11.829}, "sites": [["Y", "2a", 0, 0, 0], ["In", "2b", 0.5, 0, 0.19], ["Te", "2a", 0, 0, 0.7074], ["Te", "2b", 0.5, 0, 0.4301]], "relaxed_in": "r²SCAN+rVV10", "starting_structure": "a calculated one from the Alexandria database"}, "ground_state": {"method": "r²SCAN+rVV10", "program": "dft", "energy_above_hull_meV_per_atom": 38, "magnetic_order": "none"}, "notes_on_the_results": {"notes": ["Every transition is moved up by 0.18 eV, which makes the least direct gap 0.41 eV, as in HSE06. The band gap in HSE06 is 0.31 eV, and without phonons nothing is absorbed between the two.", "The transition across r²SCAN+rVV10's least direct gap, at a point near k = (0, 0.46, 0), is allowed: its Kane energy 2|p|²/m is 4.80 eV, as a mean over polarisations (14 along a, 0.00 along b and 0.00 along c).", "Some polarisation reaches 1 per μm at 0.41 eV, and at 0.98 eV all of them do, a spread of 0.57 eV. By axis, it is first reached at 0.41 eV along a, 0.67 eV along b and 0.98 eV along c.", "Up to 7 eV, the mean ε₂, smoothed by 0.1 eV, has peaks of 14 at 0.6 eV, 25 at 1.7 eV and 17 at 3.6 eV.", "Light of 589 nm lies above the direct gap, so the index there is the real part of a complex one, which we haven't tested and which can change fast with the wavelength. The mean index doesn't rise from 656 nm to 486, where it is 4.16 and 3.28, so it has no Abbe number.", "The mean indices, the absorption, its onsets and the efficiency are from n and k averaged over the three principal polarisations, whose permittivities are the eigenvalues of the complex tensor. The electronic permittivity is the mean of those eigenvalues in the static limit, and so needn't be the mean index squared. At 589 nm the three polarisations have indices of 1.96, 3.38 and 4.65, and coefficients 4πk/λ of 70, 68 and 31 per μm. Where the polarisations differ much, a real film or powder can be far from their mean, depending on its grains' size and orientation. Strong transitions at lower photon energies push at least one polarisation's ε₁ near or below zero there. Local fields and those transitions' lifetimes would move and weaken that resonance, so the values at this wavelength are only rough.", "Sunlight (AM1.5G) offers 68.8 mA/cm² above the band gap of 0.31 eV, of which a film 500 nm thick on a mirror, with no reflection at its front, absorbs 66.8 by direct transitions. With only the radiative loss of a perfect absorber with that gap, a film's efficiency would be 5.4%.", "Spin–orbit coupling, which is left out, narrows the least direct gap by 0.14 eV, and may move the onsets by as much. A solar cell's efficiency could be far from this one.", "Spin–orbit coupling may invert these bands, which would make this spectrum's edge false.", "The onsets share the error of HSE06's gap. In our tests on 27 semiconductors to which it gave under 1 eV, HSE06 missed the measured gap by 0.2 eV on average.", "The remaining notes are on the crystal's structure and ground state.", "Another structure of this formula, one built by analogy with a form of TlYTe₂, in space group R-3m, lies 19 meV per atom below the crystal.", "In r²SCAN+rVV10, a gap as narrow as this crystal's is often half the real one, or less."]}, "run_times": {"this_property": ["HSE06 single point with band energies, 3 runs (4 atoms, 144 k-points): from 12 s (bands at 13 k-points) to 30 s (bands at 12 k-points) on 16 vCPUs, summing to 64 s.", "r²SCAN+rVV10 single point with independent-particle optics (4 atoms, 270 k-points, 135-point k-mesh for the optics, 54 bands, k·p interpolation between the k-points): 46 s on 4 vCPUs (Intel Xeon).", "r²SCAN+rVV10 single point with independent-particle optics (4 atoms, 270 k-points, 1 k-point for the optics, 11 empty bands): 33 s on 4 vCPUs (Intel Xeon).", "Together these used 22 vCPU-minutes."]}}